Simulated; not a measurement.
{"formula": "Bi2CoGaO6", "space_group": "Cm", "property": "electric field gradients and quadrupole couplings", "method": {"name": "r²SCAN+U (U = 2.3 eV on Co)", "program": "dft", "known_error": "In our tests on 74 crystals, none a known magnet or with a U, 83 quadrupole couplings lay typically 10% from the measured ones, but small ones can be far off, and in four salts with nearly degenerate d orbitals Fe's Mössbauer splittings were mostly 1.6 to 3 times too large."}, "notes": ["The gradients are for atoms at rest. Vzz is the tensor's principal value of largest size. A coupling is the size of eQVzz/h, for the isotope's tabulated quadrupole moment Q (Stone, IAEA, INDC(NDS)-0833, 2021, and for Bi arXiv:2503.19488). A site's number counts its element's sites in the structure's order. The gradients are calculated with harder PAW data than usual, which can change the gradients at elements other than Bi by about a tenth.", "Spin–orbit coupling is left out, which can move the gradients at and beside Bi. In our tests it moved some heavy elements' by next to nothing, and Bi's in Bi₂Se₃ by over half.", "The gradients are those of the magnetic state, whose order, uneven filling of the orbitals or slight distortion can give a site a gradient or an asymmetry that the structure's symmetry forbids. Where it makes a site's atoms differ, the largest is given. An NQR line leaves out the hyperfine field of that order, which would split it.", "The remaining notes are on the crystal's structure and ground state.", "In our tests on oxides, the gap in r²SCAN with a U missed measured ones by 0.5 eV on average, and was about as often too wide as too narrow.", "With spin–orbit coupling a gap in r²SCAN+U is usually too narrow, so it needn't be nearer the real one than the gap without.", "r²SCAN+U can choose the wrong magnetic order, or give one to a crystal that really has none.", "With a U, an order of the d orbitals can distort a crystal far more than it really does."], "caution": "The crystal's structure or ground state is in some doubt; see the notes after the results.", "structure": {"cell": {"a": 7.486, "b": 7.397, "c": 5.933, "beta": 126.72}, "sites": [["Bi", "4b", 0, 0.244, 0], ["Co", "2a", 0.4493, 0, 0.4356], ["Ga", "2a", 0.9373, 0, 0.4269], ["O", "2a", 0.1055, 0, 0.8086], ["O", "2a", 0.1219, 0, 0.2906], ["O", "2a", 0.6218, 0, 0.2796], ["O", "2a", 0.6272, 0, 0.8024], ["O", "4b", 0.3687, 0.2517, 0.2805]], "relaxed_in": "r²SCAN+U (U = 2.3 eV on Co)", "starting_structure": "a calculated one from the Alexandria database"}, "values": {"sites": {"Bi": {"Vzz_1e21_V_per_m2": -34.5, "asymmetry": 0.37, "Vzz_axis": "at 29° to its shortest bond (to O)", "isotope": "209Bi", "quadrupole_coupling_size_MHz": 352, "highest_NQR_line_MHz": 58.0}, "Co": {"Vzz_1e21_V_per_m2": 15.4, "asymmetry": 0.02, "isotope": "59Co", "quadrupole_coupling_size_MHz": 157, "highest_NQR_line_MHz": 33.6}, "Ga": {"Vzz_1e21_V_per_m2": -4.33, "asymmetry": 0.0, "isotope": "69Ga", "quadrupole_coupling_size_MHz": 17.9, "highest_NQR_line_MHz": 8.96}, "O1": {"Vzz_1e21_V_per_m2": 4.56, "asymmetry": 0.48, "isotope": "17O", "quadrupole_coupling_size_MHz": 2.82, "highest_NQR_line_MHz": 0.814}, "O2": {"Vzz_1e21_V_per_m2": 1.19, "asymmetry": 0.17, "isotope": "17O", "quadrupole_coupling_size_MHz": 0.734, "highest_NQR_line_MHz": 0.219}, "O3": {"Vzz_1e21_V_per_m2": 1.83, "asymmetry": 0.61, "isotope": "17O", "quadrupole_coupling_size_MHz": 1.13, "highest_NQR_line_MHz": 0.319}, "O4": {"Vzz_1e21_V_per_m2": 0.65, "asymmetry": 0.25, "isotope": "17O", "quadrupole_coupling_size_MHz": 0.402, "highest_NQR_line_MHz": 0.119}, "O5": {"Vzz_1e21_V_per_m2": -2.65, "asymmetry": 0.48, "isotope": "17O", "quadrupole_coupling_size_MHz": 1.64, "highest_NQR_line_MHz": 0.473}}}, "ground_state": {"method": "r²SCAN+U", "program": "dft", "energy_above_hull_meV_per_atom": 46, "magnetic_order": "antiferromagnetic"}, "notes_on_the_results": {"notes": ["By Löwdin's projections, Bi's p orbital along the axis of Vzz holds 0.62 electrons, and the two across it 0.52 each on average. These counts move charge from anions to cations, so they compare only between sites with like neighbours, and to about 0.03 electron. In our tests an imbalance of under 0.2 electron followed the gradient poorly.", "The remaining notes are on the crystal's structure and ground state.", "The crystal's relaxation began in space group R3 with 10 atoms in the primitive cell, and didn't keep that symmetry.", "The electrons with a U may settle in several states, and this is the lowest that a search found in this cell."]}, "run_times": {"this_property": ["r²SCAN+U single point with electric field gradients (20 atoms, 144 k-points, spin-polarised, 800 eV cutoff): 2.4 min on 16 vCPUs (AMD EPYC).", "r²SCAN+U single point (20 atoms, 144 k-points, spin-polarised): 73 s on 16 vCPUs (AMD EPYC).", "Together these used 57 vCPU-minutes."]}}